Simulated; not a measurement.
{"material": "Cu₃Au(111) on TiSi₂(010) (C49 structure)", "family": "metal films on silicides and a germanide", "design": {"metal": "Cu3Au(111)", "substrate": "C49-TiSi2(010)"}, "interface": "Cu₃Au(111) on TiSi₂(010) (C49 structure)", "metal_structure": "L1₂", "model": "A clean film on a clean face, at 0 K. It is strained to a common cell with at least six of its atoms to a layer, and never to a smaller one or a multiple of that, even where the two lattices match, so it usually meets the face at many different sites. The work of adhesion is the work to part them, or twice the metal's surface energy if that is less. The contact angle follows from it by the Young–Dupré equation.", "method": "r²SCAN+rVV10 with PAW at 450 eV, in the DFT code. The learned potential PET-MAD searched for the face's reconstruction and the film's placing, and DFT relaxed the lowest that it found, with the ceramic's lower half held and the film's outer layers rigid. There is no dipole correction. Each material's crystal and surface energy, and an insulator's band edges, were calculated once beforehand, and aren't among this design's timed runs.", "check_against_measurements": {"summary": "No measurement of wetting was found for these crystals, so the values are unchecked. On insulating oxides and halides, the same method's changes were 0.73 J/m² off, against 0.84 for predicting none.", "properties": {}}, "known_limit": "The work to part is the strained film's, while the metal's surface energy is the unstrained one. The contact angle, the cap on the work of adhesion and any interface energy therefore mix the two, and may be biased where the strain changes the film's area by over 5%, as it does in this cell. The size of that bias wasn't calculated.", "warnings": ["The film is perfectly ordered, and none of its elements is let gather at a face. Its contact angle is only formal."], "work_of_adhesion_J_per_m2": 2.7, "work_to_part_J_per_m2": 2.7, "work_to_part_before_sides_relax_J_per_m2": 3.03, "work_to_part_by_PET_MAD_J_per_m2": 2.3, "given_back_as_sides_relax_J_per_m2": {"film": 0.2, "ceramic": 0.13}, "contact_angle_degrees": 49, "metal_surface_energy_J_per_m2": 1.63, "ceramic_surface_energy_mean_of_both_faces_J_per_m2": 2.02, "first_layer_above_highest_ceramic_atom_angstrom": 1.83, "first_layer_to_nearest_ceramic_atom": {"Au–Si": {"least_angstrom": 2.45, "mean_angstrom": 2.54, "film_atoms": 5, "film_atoms_near_the_least": 5, "near_means_within_angstrom": 0.35}, "Au–Ti": {"least_angstrom": 2.84, "mean_angstrom": 3.01, "film_atoms": 5, "film_atoms_near_the_least": 5, "near_means_within_angstrom": 0.35}, "Cu–Si": {"least_angstrom": 2.29, "mean_angstrom": 2.46, "film_atoms": 15, "film_atoms_near_the_least": 13, "near_means_within_angstrom": 0.35}, "Cu–Ti": {"least_angstrom": 2.75, "mean_angstrom": 2.97, "film_atoms": 15, "film_atoms_near_the_least": 11, "near_means_within_angstrom": 0.35}}, "in_the_top_angstrom_of_a_cell_of_the_bare_face": "1 Si and 1 Ti", "area_angstrom2": 112.9, "film_principal_strains": [-0.0086, -0.0476], "angle_as_laid_between_film_shortest_in_plane_bond_and_face_shortest_repeat_degrees": 16.1, "k_mesh": [5, 1, 1], "crystals": ["TiSi₂ is indexed in Cmcm, with a = 3.521 Å, b = 13.469 Å, c = 3.562 Å, as DFT relaxed it. It started from the Materials Project's entry mp-1077503, which PET-MAD relaxed first.", "Cu₃Au is indexed in Pm-3m, with a = 3.716 Å, as DFT relaxed it. It started from the Crystallography Open Database's entry 9013496, which PET-MAD relaxed first."], "structure_relaxed_by_PET_MAD": {"cell_angstrom": [[3.521, 3.562, 0.0], [-17.607, 14.25, 0.0], [0.0, 0.0, 31.432]], "elements": ["Si", "Si", "Si", "Si", "Si", "Si", "Si", "Si", "Si", "Ti", "Ti", "Ti", "Ti", "Ti", "Ti", "Ti", "Ti", "Ti", "Si", "Si", "Si", "Si", "Si", "Si", "Si", "Si", "Si", "Si", "Si", "Si", "Si", "Si", "Si", "Si", "Si", "Si", "Ti", "Ti", "Ti", "Ti", "Ti", "Ti", "Ti", "Ti", "Ti", "Si", "Si", "Si", "Si", "Si", "Si", "Si", "Si", "Si", "Si", "Si", "Si", "Si", "Si", "Si", "Si", "Si", "Si", "Ti", "Ti", "Ti", "Ti", "Ti", "Ti", "Ti", "Ti", "Ti", "Si", "Si", "Si", "Si", "Si", "Si", "Si", "Si", "Si", "Si", "Si", "Si", "Si", "Si", "Si", "Si", "Si", "Si", "Ti", "Ti", "Ti", "Ti", "Ti", "Ti", "Ti", "Ti", "Ti", "Si", "Si", "Si", "Si", "Si", "Si", "Si", "Si", "Si", "Cu", "Cu", "Cu", "Cu", "Cu", "Cu", "Cu", "Cu", "Cu", "Cu", "Cu", "Cu", "Cu", "Cu", "Cu", "Au", "Au", "Au", "Au", "Au", "Cu", "Cu", "Cu", "Cu", "Cu", "Cu", "Cu", "Cu", "Cu", "Cu", "Cu", "Cu", "Cu", "Cu", "Cu", "Au", "Au", "Au", "Au", "Au", "Cu", "Cu", "Cu", "Cu", "Cu", "Cu", "Cu", "Cu", "Cu", "Cu", "Cu", "Cu", "Cu", "Cu", "Cu", "Au", "Au", "Au", "Au", "Au", "Cu", "Cu", "Cu", "Cu", "Cu", "Cu", "Cu", "Cu", "Cu", "Cu", "Cu", "Cu", "Cu", "Cu", "Cu", "Au", "Au", "Au", "Au", "Au"], "positions_angstrom": [[-14.091, 15.135, 5.5], [-10.57, 11.573, 5.5], [-14.091, 11.573, 5.5], [-7.048, 8.01, 5.5], [-7.048, 11.573, 5.5], [-3.527, 4.448, 5.5], [-3.527, 8.01, 5.5], [-0.005, 0.886, 5.5], [-0.005, 4.448, 5.5], [-15.851, 13.354, 5.985], [-8.808, 13.354, 5.985], [-12.329, 13.354, 5.985], [-5.286, 9.792, 5.985], [-8.808, 9.792, 5.985], [-1.765, 6.23, 5.985], [-5.286, 6.23, 5.985], [1.756, 2.667, 5.985], [-1.765, 2.667, 5.985], [-12.328, 15.138, 7.952], [-8.806, 11.575, 7.952], [-12.328, 11.575, 7.952], [-5.285, 8.013, 7.952], [-8.806, 8.013, 7.952], [-1.764, 4.451, 7.952], [-5.285, 4.451, 7.952], [-15.849, 15.138, 7.952], [1.758, 4.451, 7.952], [-14.088, 16.919, 7.958], [-10.567, 13.357, 7.958], [-14.088, 13.357, 7.958], [-7.046, 9.795, 7.958], [-10.567, 9.795, 7.958], [-3.524, 6.232, 7.958], [-7.046, 6.232, 7.958], [-0.003, 2.67, 7.958], [-0.003, 6.232, 7.958], [-14.087, 15.139, 9.954], [-10.565, 11.577, 9.954], [-14.087, 11.577, 9.954], [-7.044, 8.015, 9.954], [-7.044, 11.577, 9.954], [-3.522, 4.452, 9.954], [-3.522, 8.015, 9.954], [-0.001, 0.89, 9.954], [-0.001, 4.452, 9.954], [-15.846, 13.359, 10.545], [-8.804, 13.359, 10.545], [-12.325, 13.359, 10.545], [-5.282, 9.797, 10.545], [-8.804, 9.797, 10.545], [-1.761, 6.234, 10.545], [-5.282, 6.234, 10.545], [1.761, 2.672, 10.545], [-1.761, 2.672, 10.545], [-12.311, 15.145, 12.144], [-8.801, 11.571, 12.129], [-12.324, 11.574, 12.136], [-5.278, 8.015, 12.127], [-8.796, 8.014, 12.125], [-1.765, 4.45, 12.129], [-5.288, 4.45, 12.124], [-15.838, 15.142, 12.147], [1.771, 4.457, 12.138], [-14.077, 16.924, 12.774], [-10.56, 13.349, 12.754], [-14.064, 13.372, 12.769], [-7.03, 9.793, 12.716], [-10.557, 9.781, 12.731], [-3.529, 6.23, 12.722], [-7.039, 6.236, 12.708], [0.011, 2.687, 12.753], [-0.01, 6.232, 12.736], [-14.058, 15.158, 14.792], [-10.545, 11.54, 14.722], [-14.046, 11.576, 14.736], [-7.021, 8.01, 14.698], [-7.013, 11.554, 14.711], [-3.564, 4.458, 14.705], [-3.536, 8.025, 14.685], [0.002, 0.919, 14.745], [-0.014, 4.483, 14.745], [-15.821, 13.381, 14.773], [-8.785, 13.314, 14.734], [-12.291, 13.357, 14.8], [-5.267, 9.799, 14.72], [-8.777, 9.764, 14.715], [-1.798, 6.241, 14.731], [-5.295, 6.24, 14.72], [1.759, 2.702, 14.794], [-1.774, 2.706, 14.729], [-12.185, 15.219, 16.757], [-8.74, 11.462, 16.676], [-12.298, 11.443, 16.711], [-5.257, 8.03, 16.667], [-8.729, 7.993, 16.692], [-1.876, 4.458, 16.689], [-5.382, 4.485, 16.686], [-15.894, 15.124, 16.752], [1.777, 4.607, 16.724], [-14.171, 16.926, 17.318], [-10.528, 13.19, 17.239], [-13.881, 13.431, 17.417], [-6.923, 9.76, 17.457], [-10.514, 9.694, 17.322], [-3.607, 6.225, 17.319], [-7.03, 6.277, 17.553], [0.023, 2.868, 17.358], [-0.173, 6.255, 17.264], [-5.136, 10.167, 19.328], [-20.625, 19.5, 19.38], [-11.054, 16.744, 19.602], [-9.607, 11.954, 19.263], [-15.819, 18.046, 19.331], [-7.177, 11.472, 19.047], [-19.428, 23.747, 19.231], [-13.33, 17.423, 19.439], [-12.031, 12.684, 19.119], [-18.12, 18.832, 19.145], [-6.564, 8.103, 19.144], [-18.905, 21.283, 19.295], [-12.73, 14.967, 19.404], [-7.775, 13.822, 19.486], [-17.536, 16.234, 19.472], [-8.743, 9.475, 19.294], [-21.39, 22.16, 19.272], [-15.098, 15.646, 19.403], [-10.212, 14.429, 19.358], [-16.355, 20.62, 19.29], [-7.219, 9.6, 21.445], [-19.947, 22.398, 21.517], [-13.634, 15.995, 21.614], [-8.763, 14.56, 21.637], [-18.57, 17.414, 21.573], [-9.76, 10.301, 21.595], [-4.835, 8.836, 21.55], [-16.128, 16.69, 21.612], [-11.189, 15.26, 21.652], [-17.49, 21.677, 21.546], [-5.515, 11.428, 21.513], [-21.721, 20.632, 21.522], [-15.413, 14.259, 21.668], [-10.495, 12.768, 21.512], [-16.81, 19.192, 21.508], [-8.005, 12.072, 21.524], [-6.606, 7.054, 21.512], [-14.378, 18.463, 21.634], [-12.937, 13.483, 21.595], [-19.248, 19.9, 21.562], [-6.564, 12.417, 23.786], [-22.762, 21.68, 23.786], [-16.424, 15.267, 23.786], [-11.494, 13.842, 23.786], [-17.832, 20.254, 23.786], [-7.62, 8.142, 23.786], [-20.297, 20.967, 23.786], [-13.959, 14.555, 23.786], [-9.029, 13.13, 23.786], [-15.367, 19.542, 23.786], [-8.324, 10.636, 23.786], [-21.002, 23.461, 23.786], [-14.663, 17.048, 23.786], [-9.733, 15.624, 23.786], [-19.593, 18.473, 23.786], [-5.86, 9.924, 23.786], [-18.537, 22.748, 23.786], [-12.198, 16.336, 23.786], [-10.79, 11.349, 23.786], [-17.128, 17.761, 23.786], [-4.451, 10.28, 25.932], [-20.65, 19.542, 25.932], [-10.79, 16.692, 25.932], [-9.381, 11.705, 25.932], [-15.72, 18.117, 25.932], [-6.916, 10.992, 25.932], [-19.593, 23.817, 25.932], [-13.254, 17.405, 25.932], [-11.846, 12.417, 25.932], [-18.184, 18.83, 25.932], [-6.212, 8.499, 25.932], [-18.889, 21.323, 25.932], [-12.55, 14.911, 25.932], [-7.62, 13.486, 25.932], [-17.48, 16.336, 25.932], [-8.677, 9.211, 25.932], [-21.354, 22.036, 25.932], [-15.015, 15.623, 25.932], [-10.085, 14.198, 25.932], [-16.424, 20.611, 25.932]]}, "structure_relaxed_by_DFT": {"cell_angstrom": [[3.521, 3.562, 0.0], [-17.607, 14.25, 0.0], [0.0, 0.0, 31.432]], "elements": ["Si", "Si", "Si", "Si", "Si", "Si", "Si", "Si", "Si", "Ti", "Ti", "Ti", "Ti", "Ti", "Ti", "Ti", "Ti", "Ti", "Si", "Si", "Si", "Si", "Si", "Si", "Si", "Si", "Si", "Si", "Si", "Si", "Si", "Si", "Si", "Si", "Si", "Si", "Ti", "Ti", "Ti", "Ti", "Ti", "Ti", "Ti", "Ti", "Ti", "Si", "Si", "Si", "Si", "Si", "Si", "Si", "Si", "Si", "Si", "Si", "Si", "Si", "Si", "Si", "Si", "Si", "Si", "Ti", "Ti", "Ti", "Ti", "Ti", "Ti", "Ti", "Ti", "Ti", "Si", "Si", "Si", "Si", "Si", "Si", "Si", "Si", "Si", "Si", "Si", "Si", "Si", "Si", "Si", "Si", "Si", "Si", "Ti", "Ti", "Ti", "Ti", "Ti", "Ti", "Ti", "Ti", "Ti", "Si", "Si", "Si", "Si", "Si", "Si", "Si", "Si", "Si", "Cu", "Cu", "Cu", "Cu", "Cu", "Cu", "Cu", "Cu", "Cu", "Cu", "Cu", "Cu", "Cu", "Cu", "Cu", "Au", "Au", "Au", "Au", "Au", "Cu", "Cu", "Cu", "Cu", "Cu", "Cu", "Cu", "Cu", "Cu", "Cu", "Cu", "Cu", "Cu", "Cu", "Cu", "Au", "Au", "Au", "Au", "Au", "Cu", "Cu", "Cu", "Cu", "Cu", "Cu", "Cu", "Cu", "Cu", "Cu", "Cu", "Cu", "Cu", "Cu", "Cu", "Au", "Au", "Au", "Au", "Au", "Cu", "Cu", "Cu", "Cu", "Cu", "Cu", "Cu", "Cu", "Cu", "Cu", "Cu", "Cu", "Cu", "Cu", "Cu", "Au", "Au", "Au", "Au", "Au"], "positions_angstrom": [[-14.091, 15.135, 5.5], [-10.57, 11.573, 5.5], [-14.091, 11.573, 5.5], [-7.048, 8.01, 5.5], [-7.048, 11.573, 5.5], [-3.527, 4.448, 5.5], [-3.527, 8.01, 5.5], [-0.005, 0.886, 5.5], [-0.005, 4.448, 5.5], [-15.851, 13.354, 5.985], [-8.808, 13.354, 5.985], [-12.329, 13.354, 5.985], [-5.286, 9.792, 5.985], [-8.808, 9.792, 5.985], [-1.765, 6.23, 5.985], [-5.286, 6.23, 5.985], [1.756, 2.667, 5.985], [-1.765, 2.667, 5.985], [-12.328, 15.138, 7.952], [-8.806, 11.575, 7.952], [-12.328, 11.575, 7.952], [-5.285, 8.013, 7.952], [-8.806, 8.013, 7.952], [-1.764, 4.451, 7.952], [-5.285, 4.451, 7.952], [-15.849, 15.138, 7.952], [1.758, 4.451, 7.952], [-14.088, 16.919, 7.958], [-10.567, 13.357, 7.958], [-14.088, 13.357, 7.958], [-7.046, 9.795, 7.958], [-10.567, 9.795, 7.958], [-3.524, 6.232, 7.958], [-7.046, 6.232, 7.958], [-0.003, 2.67, 7.958], [-0.003, 6.232, 7.958], [-14.087, 15.139, 9.954], [-10.565, 11.577, 9.954], [-14.087, 11.577, 9.954], [-7.044, 8.015, 9.954], [-7.044, 11.577, 9.954], [-3.522, 4.452, 9.954], [-3.522, 8.015, 9.954], [-0.001, 0.89, 9.954], [-0.001, 4.452, 9.954], [-15.846, 13.359, 10.545], [-8.804, 13.359, 10.545], [-12.325, 13.359, 10.545], [-5.282, 9.797, 10.545], [-8.804, 9.797, 10.545], [-1.761, 6.234, 10.545], [-5.282, 6.234, 10.545], [1.761, 2.672, 10.545], [-1.761, 2.672, 10.545], [-12.327, 15.142, 12.137], [-8.802, 11.574, 12.133], [-12.324, 11.576, 12.132], [-5.286, 8.015, 12.131], [-8.802, 8.013, 12.13], [-1.768, 4.453, 12.13], [-5.289, 4.453, 12.127], [-15.842, 15.143, 12.139], [1.756, 4.453, 12.13], [-14.085, 16.929, 12.733], [-10.564, 13.355, 12.71], [-14.084, 13.36, 12.732], [-7.04, 9.79, 12.695], [-10.558, 9.786, 12.695], [-3.533, 6.238, 12.684], [-7.047, 6.234, 12.689], [-0.008, 2.674, 12.71], [-0.01, 6.235, 12.694], [-14.074, 15.156, 14.778], [-10.546, 11.544, 14.713], [-14.069, 11.571, 14.736], [-7.031, 8.005, 14.714], [-7.023, 11.559, 14.713], [-3.555, 4.46, 14.695], [-3.54, 8.022, 14.688], [-0.008, 0.911, 14.747], [-0.03, 4.475, 14.723], [-15.835, 13.374, 14.764], [-8.789, 13.33, 14.718], [-12.305, 13.353, 14.761], [-5.276, 9.794, 14.72], [-8.783, 9.769, 14.709], [-1.797, 6.243, 14.703], [-5.294, 6.235, 14.71], [1.745, 2.693, 14.756], [-1.782, 2.69, 14.713], [-12.228, 15.19, 16.744], [-8.767, 11.49, 16.649], [-12.299, 11.487, 16.673], [-5.253, 8.017, 16.659], [-8.756, 8.005, 16.688], [-1.863, 4.466, 16.65], [-5.354, 4.468, 16.657], [-15.884, 15.148, 16.722], [1.731, 4.565, 16.692], [-14.168, 16.956, 17.325], [-10.52, 13.218, 17.271], [-13.932, 13.395, 17.329], [-6.939, 9.768, 17.426], [-10.532, 9.714, 17.308], [-3.598, 6.227, 17.336], [-7.033, 6.261, 17.476], [-0.023, 2.829, 17.328], [-0.155, 6.253, 17.277], [-5.123, 10.18, 19.293], [-20.654, 19.48, 19.379], [-11.017, 16.771, 19.543], [-9.604, 11.949, 19.292], [-15.788, 18.068, 19.348], [-7.174, 11.471, 19.013], [-19.451, 23.749, 19.199], [-13.292, 17.459, 19.42], [-12.036, 12.703, 19.122], [-18.105, 18.818, 19.12], [-6.568, 8.102, 19.105], [-18.934, 21.266, 19.29], [-12.694, 15.002, 19.45], [-7.774, 13.815, 19.472], [-17.512, 16.266, 19.464], [-8.74, 9.475, 19.285], [-21.414, 22.17, 19.275], [-15.064, 15.671, 19.389], [-10.196, 14.44, 19.376], [-16.349, 20.622, 19.295], [-7.222, 9.594, 21.431], [-19.951, 22.39, 21.495], [-13.644, 16.003, 21.599], [-8.746, 14.57, 21.611], [-18.556, 17.414, 21.555], [-9.757, 10.304, 21.566], [-4.84, 8.832, 21.534], [-16.111, 16.687, 21.602], [-11.189, 15.276, 21.62], [-17.494, 21.665, 21.533], [-5.516, 11.423, 21.489], [-21.726, 20.625, 21.503], [-15.409, 14.249, 21.627], [-10.485, 12.79, 21.522], [-16.811, 19.194, 21.49], [-7.996, 12.072, 21.496], [-6.612, 7.047, 21.467], [-14.37, 18.47, 21.601], [-12.936, 13.489, 21.573], [-19.254, 19.892, 21.531], [-6.566, 12.417, 23.743], [-22.765, 21.679, 23.743], [-16.426, 15.267, 23.743], [-11.496, 13.842, 23.743], [-17.835, 20.254, 23.743], [-7.623, 8.142, 23.743], [-20.3, 20.967, 23.743], [-13.962, 14.555, 23.743], [-9.032, 13.13, 23.743], [-15.37, 19.542, 23.743], [-8.327, 10.636, 23.743], [-21.004, 23.461, 23.743], [-14.666, 17.048, 23.743], [-9.736, 15.623, 23.743], [-19.596, 18.473, 23.743], [-5.862, 9.924, 23.743], [-18.539, 22.748, 23.743], [-12.201, 16.336, 23.743], [-10.792, 11.348, 23.743], [-17.131, 17.761, 23.743], [-4.454, 10.28, 25.888], [-20.652, 19.542, 25.888], [-10.792, 16.692, 25.888], [-9.384, 11.705, 25.888], [-15.722, 18.117, 25.888], [-6.919, 10.992, 25.888], [-19.596, 23.817, 25.888], [-13.257, 17.404, 25.888], [-11.849, 12.417, 25.888], [-18.187, 18.83, 25.888], [-6.214, 8.499, 25.888], [-18.892, 21.323, 25.888], [-12.553, 14.911, 25.888], [-7.623, 13.486, 25.888], [-17.483, 16.336, 25.888], [-8.679, 9.211, 25.888], [-21.356, 22.036, 25.888], [-15.018, 15.623, 25.888], [-10.088, 14.198, 25.888], [-16.426, 20.611, 25.888]]}, "notes_on_the_results": {"warnings": ["The ceramic's top, from which the height is taken, is at its highest Si, and 0.30 Å above the bare face's. Of the atoms in its outer 1 Å, 9 of 9 Si have risen by 0.12 to 0.36 Å. The rest have kept their heights within 0.1 Å."]}, "run_times": ["search of a film's placings with PET-MAD (188 atoms): 140 s on 16 vCPUs (AMD EPYC).", "r²SCAN+rVV10 relaxation of a slab, 5 runs (80 to 188 atoms): 79 to 646 s each on 16 vCPUs (AMD EPYC, Intel Xeon)."]}